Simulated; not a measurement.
{"material": "Fm-3m YP(100) on Pm-3m SrHg(100)", "family": "joints between two conductors", "design": {"substrate": "SrHg", "film": "YP", "fit": 1}, "method": "One abrupt interface between two stoichiometric slabs in vacuum, at 0 K, with the film strained to the substrate. Indices are on the axes of each space group's standard setting. Each crystal was relaxed beforehand in r²SCAN+rVV10 in VASP. The learned potential PET-MAD ranked its faces and endings, and with D3 chose the arrangement, and but for magnetic metals and some other magnets set the film's thinning and inner displacements and each slab's far face, which DFT holds as they are. r²SCAN+rVV10 in our DFT code (PAW, 480 eV, dipole correction) relaxed up to 6 Å on each side of the interface, and the same atoms of each slab alone, for up to three pairs of endings. The values are those of the pair with the highest work of separation less the cost of its two cuts, which is the potential's less what the bare slabs gain in DFT.", "check_against_measurements": {"summary": "The works were compared with published values for 30 pairs. The 6 pairs of solid elements, whose values rest on estimated surface energies, were 0.27 J/m² off (root mean square), but the 24 of a metal on a carbide, nitride or boride, mostly measured as liquid drops and then raised by 28% (the median by which the solid metals' calculated surface energies exceed their liquids' measured surface tensions), were 1.3 J/m² too high on average, and their differences hardly beat predicting none (1.15 against 1.26 J/m²). The work functions of 41 faces, nearly all of elements, were 0.31 eV off, and 0.11 eV too low on average. Works between other compounds, and the distance, are unchecked. About a fifth of the library was added after this comparison: most of its magnets, ordered alloys and semimetals, every crystal of over 24 atoms, and those with Pr, Nd or a noble gas.", "properties": {"work of separation": {"bar": "missed, with an error in a change of 1.18 J/m², against a bar of 0.45 and 1.44 for predicting no change", "least_change_taken_as_resolved": "1.45 J/m²"}, "contact potential": {"bar": "missed, with an error in a change of 0.41 eV, against a bar of 0.30 and 0.82 for predicting no change", "least_change_taken_as_resolved": "0.45 eV"}}}, "warnings": ["Nothing tests how far the two crystals would react in time, or whether this interface could be grown. Other faces, endings or oxygen contents can give very different values."], "caution": "Some of these results are doubtful; see the notes after them.", "substrate": {"formula": "SrHg", "space_group": "Pm-3m", "lattice_lengths_A": [3.949, 3.949, 3.949], "face": "(100)", "cells_in_the_ending": 1, "outer_planes_before_relaxing": "Sr, Hg at 2.0 Å", "on_the_relaxed_bare_face": "each element's outermost atom lies at a depth of 0.0 Å for Sr and 1.8 Å for Hg", "bare_work_function_eV": 2.98}, "film": {"formula": "YP", "space_group": "Fm-3m", "lattice_lengths_A": [5.67, 5.67, 5.67], "face": "(100)", "cells_in_the_ending": 1, "outer_planes_before_relaxing": "YP, YP at 2.8 Å", "on_the_relaxed_bare_face": "each element's outermost atom lies at a depth of 0.0 Å for P and 0.1 Å for Y", "note": "The lattice lengths are the unstrained crystal's, and the bare levels the strained film's.", "bare_work_function_eV": 4.01}, "fit": "1 cell of YP(100) on 1 of SrHg(100), with [01-1] along [010], in 15.6 Å² and 16 atoms; the film is strained by −1.5% and −1.5% in the plane and +0.5% along its normal", "values": {"work_of_separation_J_per_m2": 1.21, "shortest_distance_across_A": 3.01, "contact_potential_eV": 1.03}, "standard_errors": {}, "definitions": {"work_of_separation_J_per_m2": "The energy to part the interface into two relaxed slabs, with the film still strained.", "shortest_distance_across_A": "The shortest distance between an atom of the substrate and one of the film.", "contact_potential_eV": "The film's work function less the substrate's, on the bare faces that join."}, "search": ["the learned potential PET-MAD, with D3's dispersion, relaxed 32 placings of 2 pairs of endings, and has a work of separation of 1.19 J/m² for this one", "SrHg ends, before relaxing and in one cell of its face, in Sr, Hg at 2.0 Å", "YP ends, before relaxing and in one cell of its face, in YP, YP at 2.8 Å"], "other_endings": ["in the same DFT with SrHg ending in Hg, Sr at 2.0 Å, which ranks 0.08 J/m² behind: contact potential +0.12 eV and work of separation 1.12 J/m², with a bare work function of 3.89 eV for SrHg and P–Hg nearest across (its joined cell's furthest atom, of Hg, moved 0.29 Å)"], "bonding": "shortest distance across 3.01 Å (P–Sr, the film's atom first); contacts within 1.17 times their covalent radii and 0.7 Å of both atoms' shortest: P–Sr 6.4 per nm² at 3.01 Å", "structure": {"cell_A": [[3.949, 0.0, 0.0], [0.0, 3.949, 0.0], [0.0, 0.0, 38.4]], "symbols": "Hg Sr Hg Sr Hg Sr Y P Y P Y P Y P Y P", "substrate_atoms": 6, "positions_from_the_learned_potential_A": [[1.97, 1.97, 7.15], [3.95, 3.95, 9.02], [1.98, 1.98, 10.97], [3.95, 0.0, 12.94], [1.96, 1.98, 14.96], [3.93, 0.0, 16.79], [1.96, 1.98, 31.13], [3.94, 0.01, 31.25], [3.94, 0.0, 28.39], [1.96, 1.98, 28.37], [1.96, 1.98, 25.54], [3.94, 0.0, 25.54], [3.94, 0.0, 22.72], [1.96, 1.98, 22.7], [1.96, 1.98, 19.97], [3.93, 0.01, 19.79]], "relaxed_positions_A": [[1.97, 1.97, 7.15], [3.95, 3.95, 9.02], [1.98, 1.98, 10.97], [3.95, 0.0, 12.9], [1.96, 1.98, 14.93], [3.93, 0.01, 16.77], [1.96, 1.98, 31.15], [3.93, 0.01, 31.27], [3.93, 0.01, 28.41], [1.96, 1.98, 28.39], [1.96, 1.98, 25.56], [3.93, 0.01, 25.56], [3.93, 0.01, 22.75], [1.96, 1.98, 22.69], [1.96, 1.98, 19.97], [3.93, 0.01, 19.77]], "largest_force_eV_per_A": 0.037}, "notes_on_the_results": {"warnings": ["YP has few states at its Fermi level, which its faces, strain or doping can therefore move, and it's calculated without spin–orbit coupling."]}, "run_times": ["structure search with the learned potential PET-MAD and D3 (16 atoms): 72 s on 16 vCPUs (Intel Xeon).", "r²SCAN+rVV10 relaxation of a slab in our DFT code, 3 runs (10 to 16 atoms): 16 to 51 s each on 16 vCPUs (Intel Xeon).", "r²SCAN+rVV10 single point of a slab in our DFT code, 3 runs (10 to 16 atoms): 24 to 111 s each on 16 vCPUs (Intel Xeon).", "r²SCAN+rVV10 relaxation of a slab in our DFT code, 2 runs (6 atoms): 37 to 47 s each on 16 vCPUs (Intel Xeon).", "r²SCAN+rVV10 single point of a slab in our DFT code, 2 runs (6 atoms): 41 to 99 s each on 16 vCPUs (Intel Xeon)."]}